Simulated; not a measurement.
{"formula": "Sr3Cu2RhO9", "space_group": "P-3m1", "property": "Bader charges", "method": {"name": "r²SCAN, with Bader's analysis of the density", "program": "our DFT code", "known_error": "In our tests on over 100 crystals, our DFT code's and VASP's mean charges of an element differed by 0.01 e in the median, and by about 0.3 e at most, in perchlorates, where our DFT code's match a calculation with all the electrons."}, "notes": ["A Bader charge is not an oxidation state: in a salt it's usually smaller, and in an alloy it also counts how the atoms share the space.", "Our own script averages the atoms' charges, and gives any maximum of the density on a bond between two like atoms of a non-metal or metalloid to those atoms.", "The remaining notes are on the crystal's structure and ground state.", "r²SCAN can choose the wrong magnetic order, or give one to a crystal that really has none."], "caution": "The crystal's structure or ground state is in some doubt; see the notes after the results.", "structure": {"cell": {"a": 5.476, "c": 6.751}, "sites": [["Sr", "1a", 0, 0, 0], ["Sr", "2d", "1/3", "2/3", 0.3238], ["Cu", "2d", "1/3", "2/3", 0.8426], ["Rh", "1b", 0, 0, 0.5], ["O", "3e", 0.5, 0, 0], ["O", "6i", 0.1655, 0.8345, 0.6636]], "relaxed_in": "r²SCAN", "starting_structure": "a calculated one from the Alexandria database"}, "values": {"mean_charges_e": {"Sr": 1.64, "Cu": 1.44, "Rh": 1.94, "O": -1.08}, "mean_basin_volumes_Å3": {"Sr": 15.4, "Cu": 7.2, "Rh": 9.3, "O": 11.7}}, "ground_state": {"method": "r²SCAN", "program": "our DFT code", "energy_above_hull_meV_per_atom": 48, "magnetic_order": "antiferromagnetic"}, "notes_on_the_results": {"notes": ["The remaining notes are on the crystal's structure and ground state.", "Without a U, the gap in r²SCAN of a compound with moments on an open d shell can be several times too narrow.", "The ground state leaves out spin–orbit coupling, which is strong on Rh, and can change or remove the moments, and with them the order and any gap."]}, "run_times": {"this_property": ["Our DFT code, r²SCAN single point with Bader charges (30 atoms, 243 k-points, spin-polarised): 41 s on 16 vCPUs (Intel Xeon)."]}}